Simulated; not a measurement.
{"series": "Co(CH3CH(CH3)NCHCNCH(CH3)CH3)(iPr-dad)* → Co(iPr-dad)* + CH3CH(CH3)NCHCNCH(CH3)CH3* (iPr-dad is 1,4-diisopropyl-1,4-diazabutadiene, C8H16N2), on the clean faces of conductors", "what_changes": "the face", "about": "These values are gathered from the members' own records, and the series may have further members that aren't given here. A pair of members is compared in the methods that have both. The methods disagree on it if two put it in opposite orders, each by more than any stated margin, and it's otherwise too close to tell if one is within that margin. Signs are counted likewise. A percentage is null where the mean size is within the margin. Agreement between methods doesn't show that they're right.", "quantities": [{"quantity": "the reaction's energy, in eV", "methods_and_checks": ["Plane-wave PAW DFT. rev-vdW-DF2 made the structures and vibrations, from starts that learned potentials proposed, and r²SCAN+rVV10, optB88-vdW and RPBE are single points on those structures. optB88-vdW is close kin to rev-vdW-DF2, so their agreement shows little, and RPBE has no dispersion, so it binds large fragments too weakly. A star marks what is adsorbed. Each fragment is alone in its cell on a clean face, where a film that grows is crowded and rough. Energies are electronic, with no zero-point energy unless they say so. Against 9 binding energies of H, O and small molecules on Ru, Rh and Ir, derived from measurements, the mean absolute error was 0.33 eV (29% of the mean size) in rev-vdW-DF2, 0.49 (43%) in r²SCAN+rVV10, 0.33 (29%) in optB88-vdW and 0.29 (25%) in RPBE. In rev-vdW-DF2, all of them were too strong. RPBE's error is mostly that of NH₃ and two alkanes, which it binds too weakly or not at all. In rev-vdW-DF2, 7 differences between them of over 0.2 eV (0.61 on average) were 25% off, and 100% had the right sign. So rev-vdW-DF2 missed our pass mark (0.2 eV and 25%, with differences under 50% off and 85% right in sign). Trends between faces are barely tested. No measured case had a halogen, a precursor or a large ligand, or was on Mo or a compound. In all 26 whole reactions that were checked against tabulated enthalpies (of metal halides, carbonyls and RuO₄), all four methods put the way from the gaseous precursor to the film too far uphill, by a mean 1.6 to 1.9 eV a molecule (47% to 57% of the mean size). Their spread doesn't show this error, and how it's shared among the steps is unknown."], "members": [{"member": "CoSi(100)", "note": "Co(CH3CH(CH3)NCHCNCH(CH3)CH3)(iPr-dad)* has a moment, but r²SCAN+rVV10 would make the whole slab a magnet. So that method ran without spin, and its energy includes rev-vdW-DF2's change with spin, of -0.00 eV. Co(iPr-dad)* has a moment, but r²SCAN+rVV10 would make the whole slab a magnet. So that method ran without spin, and its energy includes rev-vdW-DF2's change with spin, of -0.02 eV.", "rev-vdW-DF2": -0.68, "r²SCAN+rVV10": -0.77, "optB88-vdW": -0.53, "RPBE": -0.81}, {"member": "CoSi₂(110)", "rev-vdW-DF2": -2.17, "r²SCAN+rVV10": -2.4, "optB88-vdW": -2.01, "RPBE": -2.37}, {"member": "CoSi₂(111)", "rev-vdW-DF2": -0.86, "r²SCAN+rVV10": -1.1, "optB88-vdW": -0.79, "RPBE": -1.35}], "agreement": {"margin": 0.05, "all methods but RPBE": {"on_each_member's_sign": {"agree": 3, "disagree": 0}, "on_each_pair's_order": {"agree": 3, "disagree": 0}}, "all methods": {"on_each_member's_sign": {"agree": 3, "disagree": 0}, "on_each_pair's_order": {"agree": 3, "disagree": 0}}, "r²SCAN+rVV10 against rev-vdW-DF2": {"on_each_member's_sign": {"agree": 3, "disagree": 0}, "on_each_pair's_order": {"agree": 3, "disagree": 0}, "mean_difference": -0.187, "mean_absolute_difference_as_percent_of_the_mean_size": 15.1, "mean_absolute_difference_in_changes_between_members_as_percent_of_their_mean_size": 10.1}, "optB88-vdW against rev-vdW-DF2": {"on_each_member's_sign": {"agree": 3, "disagree": 0}, "on_each_pair's_order": {"agree": 3, "disagree": 0}, "mean_difference": 0.127, "mean_absolute_difference_as_percent_of_the_mean_size": 10.2, "mean_absolute_difference_in_changes_between_members_as_percent_of_their_mean_size": 6.0}, "RPBE against rev-vdW-DF2": {"on_each_member's_sign": {"agree": 3, "disagree": 0}, "on_each_pair's_order": {"agree": 3, "disagree": 0}, "mean_difference": -0.273, "mean_absolute_difference_as_percent_of_the_mean_size": 22.1, "mean_absolute_difference_in_changes_between_members_as_percent_of_their_mean_size": 24.2}}}, {"quantity": "the barrier, as the rise from the reactants to the highest of them, the top and the products, in eV", "methods_and_checks": ["Plane-wave PAW DFT. rev-vdW-DF2 made the structures and vibrations, from starts that learned potentials proposed, and r²SCAN+rVV10, optB88-vdW and RPBE are single points on those structures. optB88-vdW is close kin to rev-vdW-DF2, so their agreement shows little, and RPBE has no dispersion, so it binds large fragments too weakly. A star marks what is adsorbed. Each fragment is alone in its cell on a clean face, where a film that grows is crowded and rough. Energies are electronic, with no zero-point energy unless they say so. Against 15 barriers of small molecules on Ru, Rh, Ir and NiAl, derived from measurements (three are those of functionals that match molecular beams, one of them RPBE), the mean absolute error was 0.41 eV (46% of the mean size) in rev-vdW-DF2, 0.50 (55%) in r²SCAN+rVV10, 0.35 (39%) in optB88-vdW and 0.16 (18%) in RPBE. On average rev-vdW-DF2 put the 7 from the gas 0.56 eV (77%) too low, the 5 splittings on the surface 0.29 eV (31%) too low and the 3 recombinations 0.28 eV (22%) too high. In rev-vdW-DF2, 29 differences between them of over 0.2 eV (0.87 on average) were 58% off, and 86% had the right sign. So rev-vdW-DF2 missed our pass mark (0.2 eV and 25%, with differences under 50% off and 85% right in sign). RPBE met it. Trends between faces are barely tested. No measured case had a halogen, a precursor or a large ligand, or was on Mo or a silicide. In all 26 whole reactions that were checked against tabulated enthalpies (of metal halides, carbonyls and RuO₄), all four methods put the way from the gaseous precursor to the film too far uphill, by a mean 1.6 to 1.9 eV a molecule (47% to 57% of the mean size). Their spread doesn't show this error, and how it's shared among the steps is unknown."], "members": [{"member": "CoSi(100)", "note": "Co(CH3CH(CH3)NCHCNCH(CH3)CH3)(iPr-dad)* has a moment, but r²SCAN+rVV10 would make the whole slab a magnet. So that method ran without spin, and its energy includes rev-vdW-DF2's change with spin, of -0.00 eV. Co(iPr-dad)* has a moment, but r²SCAN+rVV10 would make the whole slab a magnet. So that method ran without spin, and its energy includes rev-vdW-DF2's change with spin, of -0.02 eV. On a rigid slab the saddle has no imaginary mode, so its lowest one is left out of the rates. ", "rev-vdW-DF2": 0.79, "r²SCAN+rVV10": 0.88, "optB88-vdW": 0.81, "RPBE": 0.99}, {"member": "CoSi₂(110)", "rev-vdW-DF2": 0.87, "r²SCAN+rVV10": 0.62, "optB88-vdW": 1.01, "RPBE": 1.21}, {"member": "CoSi₂(111)", "rev-vdW-DF2": 0.77, "r²SCAN+rVV10": 0.9, "optB88-vdW": 0.75, "RPBE": 0.86}], "agreement": {"margin": 0.05, "all methods but RPBE": {"on_each_member's_sign": {"agree": 3, "disagree": 0}, "on_each_pair's_order": {"agree": 0, "disagree": 2, "too_close_to_tell": 1}}, "all methods": {"on_each_member's_sign": {"agree": 3, "disagree": 0}, "on_each_pair's_order": {"agree": 0, "disagree": 2, "too_close_to_tell": 1}}, "r²SCAN+rVV10 against rev-vdW-DF2": {"on_each_member's_sign": {"agree": 3, "disagree": 0}, "on_each_pair's_order": {"agree": 0, "disagree": 2, "too_close_to_tell": 1}, "mean_difference": -0.01, "mean_absolute_difference_as_percent_of_the_mean_size": 19.3, "mean_absolute_difference_in_changes_between_members_as_percent_of_their_mean_size": 380.0}, "optB88-vdW against rev-vdW-DF2": {"on_each_member's_sign": {"agree": 3, "disagree": 0}, "on_each_pair's_order": {"agree": 2, "disagree": 0, "too_close_to_tell": 1}, "mean_difference": 0.0467, "mean_absolute_difference_as_percent_of_the_mean_size": 7.4, "mean_absolute_difference_in_changes_between_members_as_percent_of_their_mean_size": 160.0}, "RPBE against rev-vdW-DF2": {"on_each_member's_sign": {"agree": 3, "disagree": 0}, "on_each_pair's_order": {"agree": 2, "disagree": 0, "too_close_to_tell": 1}, "mean_difference": 0.21, "mean_absolute_difference_as_percent_of_the_mean_size": 25.9, "mean_absolute_difference_in_changes_between_members_as_percent_of_their_mean_size": 250.0}}}]}